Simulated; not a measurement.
{"title": "Electromigration: the electrons' wind on dissolved Cr as it jumps into a vacancy of Ru", "method": "Plane-wave PAW DFT, at 570 eV with a Fermi–Dirac smearing of 0.1 eV and no spin–orbit coupling, in a cell of 72 sites at the cold lattice. r²SCAN relaxed this named jump's ends, from shaken starts, and its path, by a nudged elastic band of five images, and searched its start and top for lower electronic states. Other routes through the crystal weren't searched here. On a spline through that band, and with no further relaxation, 17 images (half of them by symmetry) gave self-consistent Hamiltonians on 6×6×6 k-points, which the program projected on s, p and d orbitals on 2×2×2. The highest energy is that of a parabola through the top three. The wind is from our own script, and not from that program. It sets each Hamiltonian into the infinite crystal, solves for the scattered waves at the Fermi level (broadened by 0.06 eV) to all orders, fills them as a current would with one relaxation time for all, in both spins, and sums their work on the atom and its yielding neighbours. Between images it interpolates the Hamiltonians by a cubic, and takes more points of that wherever the force peaks. PBEsol and RPBE take the same path, scaled to each one's own volume of the crystal, and start from the same spin state. This is a jump in the bulk, whereas atoms in a thin line mostly move along its boundaries and faces.", "our tests": "From cells of 64 sites to ones of 108 or 125, r²SCAN's K changed by 1 to 11% for the own atoms of Al, Cu and Mo, by 9 µΩ·cm (over half of a value near zero) for Rh's, and by 40% for Ni in NiAl. From about 100 sites to twice as many, it changed by 7% for that jump and by 4% for one of Al in CuAl2. Twice as many images changed it by 2% or less for Mn in Cu and Nb in Al3Nb, by 3 and 12 µΩ·cm (17% and nearly all, of values near zero) for Ir in IrAl and Rh in RhSi, and by 6 to 48% for Co in Cu, Rh, Ir, W and Co2Si, whose electronic state seems to switch on the way. A band of 11 images changed it by at most 5% in five crooked jumps, and twice the broadening raised Mo's by 11%. On unrelaxed jumps in PBEsol, a rough second route through the program's own linear response gave the force at the top within about 15% in Cu and Al and 35% in Mo. The single relaxation time is untested, and matters most where electrons and holes nearly cancel.", "lab check": "This method missed its lab check. Against 14 firmly measured effective charges times resistivities, nearly all in noble or simple metals, the main method had the wrong sign in 1 (sodium, whose cold cell distorted), and erred by a factor of 1.7 on average, with a wrong sign counted as tenfold. Against 14 less certain ones it had the wrong sign in 4, and the factor was 3.3. In transition metals its sign was wrong in 3 of 4. Most measurements include the direct force, and laboratories differ severalfold. We found none for Ru, Mo, Rh, Ir, W or a compound.", "host": {"formula": "Ru", "structure": "hcp", "space group": "P6_3/mmc (194)", "a, b and c in r²SCAN, Å": [2.705, 2.705, 4.264]}, "jump": {"sites": "from the Ru site to another", "length, Å": 2.7, "in units of a, b and c": [1.0, 1.0, 0.0], "its path, in r²SCAN": "With its copies this jump leads only within layers."}, "result": {"about": "K is the current's work over the whole jump, divided by the jump's length, the charge e and the current density. It's negative where the atom is pushed along the electrons' flow, towards the anode, and K over the metal's resistivity is the wind's part of this jump's effective charge Z*. The field's direct force isn't in it. An element's measured Z* combines all the jumps that carry it through the crystal, and a solute's also has the flow of vacancies around it.", "the wind's coefficient K, in µΩ·cm, for a current along the jump": {"r²SCAN": 36, "PBEsol": 142, "RPBE": 82}, "K with the Fermi level 0.05 eV lower and higher, in r²SCAN": [41, 32], "direction": "As calculated, with the current along the jump, the wind pushes it against the electrons' flow in each method, and their range is 122% of their mean. K's real sign may be the opposite, since this method often had the wrong sign against the few, uncertain measurements in transition metals. This record's doubts may reach the sign too.", "the size of its mean force at 10 MA/cm², in r²SCAN, eV/µm": 0.036, "the highest energy over the start, with no current, eV": {"r²SCAN": 1.44, "PBEsol": 1.69, "RPBE": 1.42}, "rates": {"about": "The common logarithm of (kT/h) exp(−E/kT), per second, for this jump once the vacancy is there, with the highest energy as E. The prefactor is assumed, so it may be a power of ten or two off. In our tests, larger cells changed such barriers by up to 7%, or by up to about 2.5 powers of ten at 105 °C.", "105 °C": {"r²SCAN": -6.3, "PBEsol": -9.6, "RPBE": -6.0}, "400 °C": {"r²SCAN": 2.4, "PBEsol": 0.5, "RPBE": 2.5}}}, "along the path, in r²SCAN": {"the atom's progress along the jump at each image, Å": [0.02, 0.18, 0.34, 0.51, 0.67, 0.84, 1.01, 1.18, 1.36, 1.53, 1.7, 1.87, 2.04, 2.21, 2.37, 2.53, 2.69], "energy at each image, eV": [0.0, 0.07, 0.24, 0.49, 0.77, 1.05, 1.27, 1.4, 1.44, 1.4, 1.27, 1.05, 0.77, 0.49, 0.24, 0.07, 0.0], "K in each stretch between images, µΩ·cm": [30, 7, 4, 16, 36, 55, 68, 75, 76, 67, 55, 36, 16, 4, 7, 30], "its nearest atoms in r²SCAN, Å": {"at the start": ["4 Ru at 2.63", "2 Ru at 2.65", "1 Ru at 2.67", "1 Ru at 2.69", "1 Ru at 2.71", "1 Ru at 2.72", "1 Ru at 2.75"], "at the top": ["1 Ru at 2.34", "2 Ru at 2.42", "1 Ru at 2.53"]}, "its moment at each image, μB": [2.2, 2.3, 2.4, 2.4, 2.5, 2.5, 2.5, 2.5, 2.5, 2.5, 2.5, 2.5, 2.5, 2.4, 2.4, 2.3, 2.2], "the whole defect's resistivity, µΩ·cm per at.%": {"by our script, with Ziman's formula, along the jump": {"at the start": 8.63, "at the middle image": 12.6}, "at the start, as a mean over directions": {"by that formula": 8.66, "by the program's own solver, in r²SCAN": 8.4}}}, "doubts": ["Some of these results are doubtful; see the notes after them."], "series": ["The electrons' wind on dissolved Cr in conductors for wiring", "The electrons' wind on atoms that jump 2.70 Å into a vacancy of Ru"], "structures, in r²SCAN": {"crystal": {"primitive vectors, Å": [[2.7045, 0.0, 0.0], [-1.3523, 2.3422, 0.0], [0.0, 0.0, 4.2635]], "atoms, Å": ["Ru 0 1.5615 1.0659", "Ru 1.3523 0.7807 3.1976"], "supercell, in primitive vectors": [[2, 4, 0], [-4, -2, 0], [0, 0, 3]]}, "the jump's two sites, Å": [[0.0, 1.5615, 1.0659], [1.3523, 3.9036, 1.0659]], "the atom and its nearest at the start, from its first site": ["Cr 0 0.028 0", "Ru 1.347 -0.762 2.119", "Ru 1.347 -0.762 -2.118", "Ru 0.024 1.578 2.128", "Ru 0.024 1.578 -2.128", "Ru -1.348 -0.785 2.128", "Ru -1.348 -0.784 -2.127", "Ru -1.34 2.338 0", "Ru -2.691 0.004 0", "Ru 2.705 0.006 0", "Ru 1.341 -2.334 0", "Ru -1.356 -2.363 0", "Ru 2.667 1.577 2.117", "Ru 2.667 1.577 -2.116", "Ru -2.707 1.556 2.129", "Ru -2.707 1.556 -2.129", "Ru -0.001 -3.117 2.127", "Ru -0.002 -3.117 -2.127", "Ru -0.001 0.007 4.25", "Ru -0.001 0.007 -4.25"], "the atom and its nearest at the top, from its first site": ["Cr 0.813 1.09 -0.001", "Ru 2.844 -0.078 0", "Ru -0.024 1.576 -2.221", "Ru -0.024 1.576 2.22", "Ru -1.377 2.357 0", "Ru 1.334 -0.749 2.102", "Ru 2.666 1.562 -2.103", "Ru 1.335 -0.75 -2.103", "Ru 2.667 1.562 2.102", "Ru 1.349 -2.346 0", "Ru 4.059 2.349 0", "Ru -1.313 -0.779 -2.122", "Ru -1.314 -0.779 2.122", "Ru 1.371 3.867 -2.122", "Ru 1.37 3.867 2.123", "Ru -2.669 -0.013 0", "Ru 0.031 4.664 0", "Ru -1.353 -2.372 0", "Ru 2.731 4.703 0"]}, "notes_on_the_results": {"doubts": ["The functionals differ widely here. A magnetic defect's scattering depends on how near each puts its spin-split levels to the Fermi level, so the first one's value is no surer than the others'."]}, "run_times": ["r²SCAN relaxation of the perfect crystal (2 atoms): 9 s on 8 vCPUs (AMD EPYC).", "r²SCAN relaxations and nudged elastic band in the DFT code (71 atoms): 12,349 s on 16 vCPUs (Intel Xeon).", "r²SCAN single points along a jump, with their models in local orbitals, in the DFT code, in which at least one calculation stopped for want of memory (72 atoms): 386 s on 16 vCPUs (AMD EPYC 9755).", "r²SCAN single points along a jump, with their models in local orbitals, in the DFT code (71 atoms): 625 s on one H100.", "PBEsol stresses of the perfect crystal, for its volume, in the DFT code (2 atoms): 14 s on 8 vCPUs (AMD EPYC).", "PBEsol single points along a jump, with their models in local orbitals, in the DFT code, in which at least one calculation stopped for want of memory (72 atoms): 220 s on 16 vCPUs (Intel Xeon 6975P-C).", "PBEsol single points along a jump, with their models in local orbitals, in the DFT code (71 atoms): 374 s on one H100.", "RPBE stresses of the perfect crystal, for its volume, in the DFT code (2 atoms): 15 s on 8 vCPUs (AMD EPYC).", "RPBE single points along a jump, with their models in local orbitals, in the DFT code, in which at least one calculation stopped for want of memory (72 atoms): 330 s on 16 vCPUs (AMD EPYC 9755).", "RPBE single points along a jump, with their models in local orbitals, in the DFT code (71 atoms): 346 s on one H100.", "r²SCAN residual resistivity in the DFT code, in which at least one calculation stopped for want of memory: 142 s on 16 vCPUs (Intel Xeon).", "r²SCAN residual resistivity in the DFT code (71 atoms): 56 s on one H100."]}